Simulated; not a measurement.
{"material": "amorphous SiO₂/largely crystalline HfO₂ with an oxide layer of 75% C and 25% Al", "family": "dipole layers between amorphous silica and largely crystalline hafnia", "design": {"dopant": "C", "codopant": "Al", "share": 25}, "added_cations_1e14_per_cm2": {"Al": 1.81, "C": 5.44}, "method": "Learned potentials made this structure. NEP89 quenched the two films, and PET-MAD relaxed them, and then, with every mass set to 25 u, melted the middle of the stack at 5000 K, held it at 3200 K for 4.5 ps, cooled it to 1400 K in 9 ps and then to 100 K, and relaxed it. r²SCAN at 500 eV (PAW, Γ point, dipole correction) then relaxed it for up to 12 steps, towards 0.12 eV/Å. Atoms tagged 0 stayed where the potentials put them, and those tagged 2 moved as one body. The undoped stacks' and crystalline oxides' values were calculated beforehand in the DFT code, with the same PAW files. A threshold shift is the vacuum step of a blank, which is the same stack with a layer of HfO₂, less this stack's. In trials with C alone, no chain of bonds joined the silica to the hafnia in 12 of 16 cells. The shift of such a cell is that of two separate faces with the oxide between them, and not of a bonded gate stack. About half of the carbon was free CO₂.", "check_against_measurements": "This method missed its check: for six elements, differences between mean shifts were 0.32 V off, where 0.25 was allowed and predicting no change gives 0.44. That supports a large change's direction, and not its size. The other quantities are unchecked. Measured with Al alone, in other stacks: +40 mV for each 10¹⁴/cm² (Suarez-Segovia et al., IEEE Electron Device Letters), and +0.12 V for 0.56 nm of its oxide (Zheng et al., IEEE Transactions on Electron Devices, 2022). No measured shift was compared for C.", "limits": "There is no silicon channel, gate metal or fixed charge, and the layer was put at the interface by hand. The potentials have no explicit long-range electrostatics. PET-MAD's energies favour large dipoles more than r²SCAN's do, so it probably exaggerates differences between layers. The slab's free faces can set its gap. The melt's height is fixed by an assumed volume for each oxide, which the added thickness mostly repeats.", "note": "This is one small glass. Its step scatters from glass to glass by 0.6 to 1.2 V, depending on the layer, so only the mean of many is a prediction. A state's shares are as the DFT code divides it among the atoms, and another division would give other shares.", "zero_of_the_shifts": "The blank only adds HfO₂ to HfO₂, which should shift nothing, yet its vacuum step lies 0.26 ± 0.05 V from that of the stack with no layer, for an unknown cause. So the zero of these shifts is unsure by about that much, and those from the blank were mostly more negative than the measured ones.", "threshold_shift_of_all_cells_V": {"mean": -0.354, "standard_error": 0.119, "cells": 121, "mean_from_the_stack_with_no_layer": -0.088}, "r2SCAN": {"vacuum_step_hafnia_less_silica_eV": -1.089, "slab_gap_eV": 4.309, "highest_filled_state_shares": {"O": 0.95, "Si": 0.0, "Hf": 0.05, "C": 0.0, "Al": 0.0}, "lowest_empty_state_shares": {"O": 0.45, "Si": 0.0, "Hf": 0.55, "C": 0.0, "Al": 0.0}, "threshold_shift_V": 0.635, "largest_force_left_eV_per_angstrom": 0.119, "dopants": {"Al": {"effective_coordination_number": 3.89, "oxygen_bond_angstrom": 1.782, "share_of_its_oxygens_on_Si": 0.43, "share_of_its_oxygens_on_Hf": 0.43}, "C": {"effective_coordination_number": 2.31, "oxygen_bond_angstrom": 1.2, "share_of_its_oxygens_on_Si": 0.0, "share_of_its_oxygens_on_Hf": 0.5}}, "Si_O_Si_bridges": 46, "oxygens_on_one_Si": 4, "O_O_bonds": 0}, "structure_from_the_learned_potentials": {"cell_angstrom": [10.5, 10.5, 30.0], "elements": "O O Si Si Si O O O Si O O Si O O Si O Si O Si Si O O O O O Si O Si O O O O Si O Si Si O O Si O O O O Si O O O O O O Si O O Si O O O O O O Si O Si O Si Si O O O Si Si O O O O O O O Hf O O Hf O Hf O Hf Hf O Hf O Hf Hf O O Hf O O O Hf O O O O O O Hf O O Hf O O Hf O O Hf O Hf O Hf O Hf Hf Hf O Hf O Hf O O O Hf O O O O O O O O O Hf O O Hf O O O C O O O O C O O C O Al O C O O C Al O C O", "tags": "11100011100110011011101000011110000000100010011110101111001111101011100022111121112122111221121122212221122111211111211112212211121212112211111211111111111111111111111", "positions_angstrom": [[6.911, 6.698, 11.587], [9.78, 0.703, 10.399], [0.534, 6.168, 10.988], [5.177, 0.056, 6.85], [10.236, 8.836, 7.236], [8.065, 0.122, 8.549], [3.755, 0.181, 14.427], [2.79, 9.173, 11.856], [6.902, 1.272, 12.287], [1.141, 4.42, 7.629], [4.697, 5.555, 5.669], [1.711, 3.231, 11.583], [8.541, 1.485, 12.452], [2.021, 5.082, 5.265], [1.091, 3.98, 6.063], [0.92, 7.466, 11.863], [4.264, 8.5, 11.983], [6.965, 6.523, 6.813], [9.058, 9.967, 9.657], [4.635, 4.215, 9.246], [1.06, 6.281, 9.443], [5.476, 10.496, 8.413], [7.873, 6.865, 9.126], [4.266, 1.364, 6.451], [8.49, 2.088, 6.82], [3.159, 6.142, 5.795], [2.283, 10.496, 5.479], [5.253, 0.096, 10.029], [1.083, 4.738, 11.573], [1.833, 2.568, 10.098], [5.487, 4.66, 10.541], [9.384, 10.019, 6.44], [2.674, 8.983, 5.993], [4.204, 9.258, 6.57], [2.622, 1.268, 6.463], [8.585, 3.684, 6.476], [8.774, 4.814, 7.657], [2.877, 6.382, 7.382], [2.944, 1.711, 9.31], [6.706, 0.15, 6.244], [2.934, 7.616, 5.111], [1.292, 8.655, 6.825], [0.264, 10.101, 12.473], [8.154, 0.487, 6.971], [1.854, 2.555, 5.885], [8.417, 8.835, 10.685], [3.207, 4.93, 9.43], [6.595, 0.028, 13.246], [4.215, 2.686, 8.942], [9.471, 7.399, 7.043], [4.628, 3.487, 13.078], [7.084, 4.106, 5.886], [5.237, 5.001, 13.014], [10.055, 1.018, 11.963], [6.445, 0.974, 10.732], [4.307, 6.928, 11.561], [10.009, 3.853, 5.63], [5.543, 4.683, 8.033], [4.64, 8.585, 13.617], [9.414, 6.244, 11.065], [8.167, 7.197, 10.666], [3.246, 3.266, 12.179], [1.349, 8.86, 12.56], [2.164, 1.002, 8.023], [5.518, 5.848, 11.658], [2.068, 5.464, 8.446], [0.62, 2.222, 12.295], [3.717, 0.629, 10.22], [4.09, 3.259, 14.581], [8.352, 6.4, 7.675], [6.032, 5.204, 6.559], [10.206, 9.215, 8.816], [9.369, 3.303, 23.244], [1.863, 10.163, 22.625], [1.891, 1.702, 21.163], [1.957, 3.148, 19.133], [7.931, 5.017, 17.73], [10.377, 0.072, 19.146], [3.306, 8.564, 23.074], [6.156, 3.872, 16.945], [7.576, 0.757, 18.867], [0.038, 8.619, 18.408], [9.948, 8.647, 24.889], [5.815, 3.572, 21.512], [1.894, 1.568, 24.55], [3.075, 1.527, 22.887], [3.641, 1.738, 15.662], [5.009, 5.6, 21.811], [3.383, 1.875, 19.51], [4.123, 3.345, 23.04], [8.68, 1.384, 23.04], [0.562, 0.073, 21.025], [6.632, 6.513, 15.268], [6.804, 4.719, 23.785], [5.871, 0.082, 22.079], [5.415, 2.905, 19.611], [9.76, 6.997, 23.003], [7.206, 7.71, 24.815], [5.931, 6.583, 23.864], [8.642, 8.742, 17.888], [9.874, 10.138, 22.749], [1.498, 3.519, 22.751], [1.975, 8.615, 24.704], [6.845, 1.943, 22.251], [5.219, 7.994, 19.097], [0.62, 6.89, 24.464], [1.717, 6.779, 22.765], [4.46, 1.325, 21.25], [5.829, 7.252, 20.888], [2.32, 5.095, 20.95], [1.886, 4.994, 24.773], [3.636, 8.988, 18.332], [0.852, 9.938, 16.862], [7.532, 4.502, 21.103], [6.044, 1.752, 17.769], [5.363, 10.353, 18.27], [8.714, 5.207, 23.005], [5.665, 1.025, 15.839], [0.879, 3.616, 20.723], [0.213, 7.32, 16.415], [1.522, 6.949, 20.56], [3.017, 5.14, 23.065], [0.506, 3.352, 24.445], [6.498, 8.807, 15.576], [8.376, 8.506, 23.41], [9.89, 1.386, 24.732], [6.99, 9.199, 18.853], [10.074, 5.193, 21.297], [9.641, 1.582, 21.122], [7.373, 10.3, 23.408], [9.318, 1.737, 18.776], [9.91, 5.177, 24.785], [2.71, 0.029, 19.217], [5.39, 8.355, 22.627], [7.394, 6.942, 22.37], [3.243, 8.004, 21.14], [3.936, 6.73, 24.125], [4.302, 10.487, 23.312], [1.653, 8.592, 14.122], [6.847, 9.353, 20.823], [8.785, 5.461, 19.653], [9.782, 3.595, 19.32], [0.323, 8.618, 20.589], [0.682, 10.236, 24.338], [2.048, 7.787, 18.712], [4.218, 5.852, 17.672], [9.172, 10.145, 14.925], [6.555, 7.643, 15.389], [8.996, 8.032, 13.994], [2.905, 5.794, 15.764], [7.937, 2.776, 17.462], [1.683, 1.273, 15.94], [0.044, 6.237, 16.018], [5.889, 2.499, 12.73], [10.266, 1.416, 16.981], [9.108, 9.1, 14.441], [3.999, 2.086, 17.57], [5.514, 10.273, 14.517], [10.36, 5.176, 15.619], [0.756, 0.683, 16.618], [3.676, 8.788, 16.387], [5.24, 9.22, 10.905], [7.337, 3.972, 17.349], [3.192, 9.0, 14.742], [10.34, 6.614, 19.108], [3.568, 5.817, 16.717], [7.454, 7.018, 19.716]]}, "structure_after_r2SCAN": {"cell_angstrom": [10.5, 10.5, 30.0], "elements": "O O Si Si Si O O O Si O O Si O O Si O Si O Si Si O O O O O Si O Si O O O O Si O Si Si O O Si O O O O Si O O O O O O Si O O Si O O O O O O Si O Si O Si Si O O O Si Si O O O O O O O Hf O O Hf O Hf O Hf Hf O Hf O Hf Hf O O Hf O O O Hf O O O O O O Hf O O Hf O O Hf O O Hf O Hf O Hf O Hf Hf Hf O Hf O Hf O O O Hf O O O O O O O O O Hf O O Hf O O O C O O O O C O O C O Al O C O O C Al O C O", "tags": "11100011100110011011101000011110000000100010011110101111001111101011100022111121112122111221121122212221122111211111211112212211121212112211111211111111111111111111111", "positions_angstrom": [[6.881, 6.639, 11.589], [9.744, 0.667, 10.425], [0.507, 6.134, 10.989], [5.177, 0.056, 6.85], [10.236, 8.836, 7.236], [8.065, 0.122, 8.549], [3.774, 0.026, 14.565], [2.748, 9.114, 11.825], [6.86, 1.217, 12.301], [1.141, 4.42, 7.629], [4.697, 5.555, 5.669], [1.67, 3.195, 11.607], [8.497, 1.432, 12.478], [2.021, 5.082, 5.265], [1.091, 3.98, 6.063], [0.876, 7.425, 11.88], [4.22, 8.431, 11.933], [6.965, 6.523, 6.813], [9.04, 9.938, 9.658], [4.63, 4.192, 9.233], [1.057, 6.266, 9.453], [5.476, 10.496, 8.413], [7.851, 6.849, 9.122], [4.266, 1.364, 6.451], [8.49, 2.088, 6.82], [3.159, 6.142, 5.795], [2.283, 10.496, 5.479], [5.226, 0.063, 10.024], [1.05, 4.704, 11.575], [1.823, 2.542, 10.122], [5.474, 4.594, 10.546], [9.384, 10.019, 6.44], [2.674, 8.983, 5.993], [4.204, 9.258, 6.57], [2.622, 1.268, 6.463], [8.585, 3.684, 6.476], [8.774, 4.814, 7.657], [2.877, 6.382, 7.382], [2.932, 1.7, 9.319], [6.706, 0.15, 6.244], [2.934, 7.616, 5.111], [1.292, 8.655, 6.825], [0.225, 10.06, 12.495], [8.154, 0.487, 6.971], [1.854, 2.555, 5.885], [8.395, 8.799, 10.679], [3.204, 4.913, 9.421], [6.556, -0.051, 13.222], [4.197, 2.669, 8.928], [9.471, 7.399, 7.043], [4.579, 3.414, 13.128], [7.084, 4.106, 5.886], [5.178, 4.934, 13.019], [10.012, 0.975, 11.988], [6.415, 0.928, 10.742], [4.276, 6.858, 11.513], [10.009, 3.853, 5.63], [5.543, 4.683, 8.033], [4.611, 8.493, 13.558], [9.386, 6.206, 11.051], [8.134, 7.159, 10.667], [3.186, 3.218, 12.245], [1.316, 8.821, 12.564], [2.164, 1.002, 8.023], [5.486, 5.78, 11.661], [2.068, 5.464, 8.446], [0.572, 2.186, 12.305], [3.702, 0.616, 10.23], [4.086, 3.135, 14.645], [8.352, 6.4, 7.675], [6.032, 5.204, 6.559], [10.206, 9.215, 8.816], [9.44, 2.92, 23.376], [1.934, 9.78, 22.757], [1.956, 1.305, 21.273], [2.058, 2.787, 19.268], [8.028, 4.648, 17.891], [10.545, -0.265, 19.275], [3.377, 8.181, 23.206], [6.266, 3.511, 17.071], [7.677, 0.334, 18.982], [0.189, 8.292, 18.526], [10.019, 8.264, 25.021], [5.926, 3.211, 21.67], [1.965, 1.186, 24.682], [3.146, 1.144, 23.019], [3.75, 1.596, 15.784], [5.095, 5.231, 21.964], [3.507, 1.526, 19.633], [4.194, 2.962, 23.172], [8.752, 1.001, 23.171], [0.614, -0.297, 21.185], [6.417, 6.355, 15.266], [6.876, 4.336, 23.916], [5.938, -0.293, 22.227], [5.555, 2.496, 19.763], [9.831, 6.614, 23.135], [7.278, 7.327, 24.947], [6.002, 6.2, 23.996], [8.795, 8.363, 17.999], [9.945, 9.755, 22.881], [1.57, 3.136, 22.882], [2.046, 8.232, 24.836], [6.912, 1.572, 22.414], [5.273, 7.548, 19.138], [0.692, 6.507, 24.596], [1.788, 6.396, 22.897], [4.525, 0.947, 21.39], [5.868, 6.904, 21.0], [2.412, 4.73, 21.075], [1.958, 4.611, 24.905], [3.777, 8.606, 18.276], [0.992, 9.647, 16.98], [7.628, 4.144, 21.23], [6.173, 1.341, 17.848], [5.576, 9.854, 18.093], [8.785, 4.824, 23.137], [5.746, 0.86, 15.855], [0.979, 3.256, 20.848], [0.326, 7.036, 16.472], [1.636, 6.581, 20.66], [3.089, 4.757, 23.197], [0.577, 2.969, 24.576], [6.505, 8.666, 15.464], [8.448, 8.124, 23.542], [9.961, 1.004, 24.864], [7.097, 8.755, 18.918], [10.169, 4.839, 21.424], [9.664, 1.171, 21.251], [7.445, 9.917, 23.54], [9.398, 1.362, 18.931], [9.981, 4.794, 24.917], [2.991, -0.325, 19.209], [5.462, 7.972, 22.759], [7.461, 6.581, 22.495], [3.36, 7.594, 21.281], [4.007, 6.347, 24.257], [4.373, 10.105, 23.444], [1.632, 8.564, 14.119], [6.78, 8.997, 20.878], [8.898, 5.12, 19.781], [9.861, 3.215, 19.486], [0.441, 8.254, 20.709], [0.753, 9.854, 24.47], [2.176, 7.466, 18.81], [3.943, 5.424, 17.066], [9.151, 10.107, 15.025], [6.432, 7.494, 15.326], [9.035, 7.959, 14.152], [2.703, 5.767, 15.131], [8.04, 2.408, 17.621], [1.829, 1.044, 16.181], [-0.012, 6.022, 16.002], [5.836, 2.43, 12.753], [10.369, 1.097, 17.142], [9.114, 9.04, 14.58], [4.163, 1.748, 17.711], [5.529, 10.131, 14.519], [10.165, 5.028, 15.524], [0.888, 0.404, 16.789], [3.721, 8.388, 16.325], [5.191, 9.161, 10.855], [7.436, 3.603, 17.502], [3.196, 8.834, 14.746], [10.466, 6.255, 19.218], [3.333, 5.599, 16.096], [7.542, 6.682, 19.85]]}, "run_times": ["melt and quench of 2 cells with the learned potential PET-MAD, 64 runs (167 atoms): 2,160 to 5,905 s each on 4 vCPUs (AMD EPYC, Intel Xeon).", "r²SCAN relaxation, 125 runs (167 atoms): 148 to 845 s each on 16 vCPUs (AMD EPYC, Intel Xeon).", "HSE06 single point, 4 runs (167 atoms): 375 to 515 s each on 16 vCPUs (AMD EPYC)."]}